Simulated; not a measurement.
{"fragment": "IrCl3", "formula": "IrCl3", "covered_by": "H*, 20 in the cell, or 12.7 a nm²", "face": "IrSi(011)", "about": "Part of a network of reactions for the thermal atomic layer deposition of IrSi on itself. The slab was cut from the crystal at rev-vdW-DF2's lattice (a = 5.556, b = 3.295, c = 6.265 Å), and is 7.4 Å thick, with its lowest 50% of atoms held and Si outermost. In rev-vdW-DF2 it had the lowest surface energy, by only 1 to 3%, of 38 endings of 9 low-index faces that aren't polar, each in its smallest cell, at chemical potentials midway between those of the film's equilibria with its two neighbouring solids. In rev-vdW-DF2's tests of this slab with Cl, CO and an adatom, a finer k-mesh than the energies' moved an energy of adsorption by up to 0.03 eV (1.6%), and more held layers by 0.07 eV (4.1%), where the percentages are of those energies' mean size.", "method": "Plane-wave PAW DFT in our DFT code. rev-vdW-DF2 made the structures and vibrations, from starts that learned potentials proposed, and r²SCAN+rVV10, optB88-vdW and RPBE are single points on those structures. optB88-vdW is close kin to rev-vdW-DF2, so their agreement shows little. RPBE has no dispersion, so it binds large fragments too weakly, to the slab and to each other. A star marks what is adsorbed. Energies are electronic, with no zero-point energy unless they say so. PET-MAD ran with D3 dispersion. The slab is Ir48Si48, with its lowest 48 atoms held, in a cell of 1.57 nm² by 25 Å, with a dipole correction. Its k-mesh is 2×2 shifted for structures and 2×2 shifted for energies, which are extrapolated from a Gaussian smearing of 0.2 eV. Each energy had a search for lower electronic states. rev-vdW-DF2's also tested for a magnet, and the other methods have spin only where it found one. In a bond or a structure the slab's atoms are marked (s) and the layer's (l), and z is from the slab's highest atom under the layer alone. Atoms count as bonded within 1.22 times the sum of their covalent radii plus 0.1 Å, and hollows of different stacking aren't told apart. Wavenumbers are with the slab held still, so by the reduced mass the stretch of a bond to one of its atoms is too low, by up to about half where that atom is much the lighter. The layer is held still too, so the stretch of a heavy atom's bond to one of its light atoms can be several times too low. The layer's copies are spectators, and whatever the equation names is added to them. Every structure has that same count, which stay whole on the slab but are arranged anew, and its energy is taken against the layer alone, as its own search arranged it, which needn't be the lowest way. What is added can squeeze the spectators into the rest of a small cell, which can cost more than on a wide face at this coverage. Only a metal atom that is added, bare or in a complex, may bond to spectators, and not if one of its ligands is their like. Any other bond to one counts as another species, and so as another step. Whether such a layer would form, or last at a process's temperature, isn't tested here.", "the_layer_alone_in_rev-vdW-DF2": {"copies_by_their_bonds": {"H to 1 Ir": 12, "H to 1 Si": 8}}, "known_errors": ["Against 9 binding energies of H, O and small molecules on Ru, Rh and Ir, derived from measurements, the mean absolute error was 0.33 eV (29% of the mean size) in rev-vdW-DF2, 0.49 (43%) in r²SCAN+rVV10, 0.33 (29%) in optB88-vdW and 0.29 (25%) in RPBE. In rev-vdW-DF2, all of them were too strong. RPBE's error is mostly that of NH₃ and two alkanes, which it binds too weakly or not at all. In rev-vdW-DF2, 7 differences between them of over 0.2 eV (0.61 on average) were 25% off, and 100% had the right sign. So rev-vdW-DF2 missed our pass mark (0.2 eV and 25%, with differences under 50% off and 85% right in sign). Trends between faces are barely tested. No measured case had a halogen, a precursor or a large ligand, or was on Mo or a compound.", "In all 26 whole reactions that were checked against tabulated enthalpies (of metal halides, carbonyls and RuO₄), all four methods put the way from the gaseous precursor to the film too far uphill, by a mean 1.6 to 1.9 eV a molecule (47% to 57% of the mean size). Their spread doesn't show this error, and how it's shared among the steps is unknown.", "That check is of clean faces. Among spectators only two values were checked, water's binding among O on Ru and CO's barrier to burning among O on Rh (with 0.44 of a layer, against the measured 0.5), and the mean absolute error was 0.18 eV (20% of the mean size) in rev-vdW-DF2, 0.33 (37%) in r²SCAN+rVV10, 0.18 (21%) in optB88-vdW and 0.27 (30%) in RPBE. These are too few for a pass.", "A lower arrangement may exist. A fragment that is no step's reactant has seldom had such a start.", "Of 161 random states and tops on covered faces, a search twice as long from another seed found one lower by over 0.1 eV for 29 (18%), by 1.12 eV at most, and only a higher one for 25. It found one for 1 of the 2 that had none.", "In 14 random cases with no spin in the narrower cells, VASP's r²SCAN+rVV10 gave the saddles' heights over their two ends within 0.008 eV of this program's on average (1.0% of their mean size), and 0.04 eV at worst."], "search": "The learned potential PET-MAD relaxed 56 starts, and then 32 changes to the lowest. The starts brought the free molecule down onto the layer or into a hole in it, or took its poses from the clean face, so a lower form may lie behind a barrier. One more had DFT's state on the clean face, held while the spectators settled. Some were set aside, as it broke up (15 starts); a spectator rose out of contact with the slab (11 starts). Another learned potential relaxed the lowest again. DFT relaxed 4 of the proposed structures.", "reaction": "IrCl3(g) → IrCl3*", "its_energy_eV": {"covered": {"rev-vdW-DF2": -4.1, "r²SCAN+rVV10": -4.29, "optB88-vdW": -3.93, "RPBE": -2.58, "range": "1.71 eV, 46% of their mean size (0.36 eV without RPBE)", "signs": "agree"}, "clean": {"rev-vdW-DF2": -4.75, "r²SCAN+rVV10": -4.98, "optB88-vdW": -4.71, "RPBE": -3.36}}, "rise_from_the_clean_face_eV": {"rev-vdW-DF2": 0.65, "r²SCAN+rVV10": 0.69, "optB88-vdW": 0.78, "RPBE": 0.77, "range": "0.13 eV, 18% of their mean size (0.13 eV without RPBE)", "signs": "agree"}, "entrance": "PET-MAD pressed the molecule through the layer onto the slab and lifted it off in several ways, and DFT relaxed only the highest point of the lowest one or two, with the height of its centre held and springs that keep its bonds from stretching far, which can raise it. A point whose layer then moved by over 0.8 Å is passed over, so the easiest way in may be lower. It lay 4.1 Å from the slab, and at -0.20 eV against the free molecule in rev-vdW-DF2. So no clear barrier over the gas was seen, but the potential may hide one further in.", "in_rev-vdW-DF2": {"bonded": "Ir to 1 Ir and 1 Si; Cl to 1 Si; Ir to a spectator's H", "bonded_on_the_clean_face": "Ir to 2 Ir and 2 Si; Cl to 1 Si; Cl to 1 Ir", "bonds_to_the_slab_Å": {"Ir1–Si(s)": [2.28], "Ir1–Ir(s)": [2.88], "Cl4–Si(s)": [2.21]}, "own_bonds_Å": {"Ir1–Cl2": 2.29, "Ir1–Cl3": 2.32, "Ir1–Cl4": 2.45}, "bader_charge_e": -1.32, "bader_charges_e": {"Ir1": 0.1, "Cl2": -0.44, "Cl3": -0.39, "Cl4": -0.58}, "work_function_eV": {"the_layer_alone": 5.0, "with_it": 5.67}, "to_the_nearest_spectators_Å": ["Ir1–H(l) 1.67", "Cl3–H(l) 2.54", "Cl3–H(l) 2.57"], "structure_Å": "Ir1 0.00 0.00 1.75; Cl2 1.07 0.29 3.76; Cl3 -0.69 2.21 1.87; Cl4 0.24 -2.42 2.04; Ir(s) -0.75 -0.70 -0.94; Si(s) 1.27 0.48 -0.08; Si(s) 0.01 -2.88 -0.11; H(l) -1.35 -0.36 0.83; H(l) -2.59 1.32 0.43; H(l) 1.34 2.97 0.50"}, "doubts": ["Some of these results are doubtful; see the notes after them."], "notes_on_the_results": {"doubts": ["On PET-MAD 16 of 56 starts of IrCl3* broke up, so it may split where it reaches the slab, as most of those starts put it in a ready hole in the layer. Its state is only the lowest that stayed whole.", "IrCl3* on the clean face is 0.27 eV higher in rev-vdW-DF2 in the lowest pose found with no bond past the usual limit.", "In rev-vdW-DF2 2 of 6 starts of IrCl3* on the clean face didn't stay as they were. The lowest of those became IrCl* + 2 Cl*, 1.14 eV below the given state, which may be short-lived.", "On PET-MAD 63 of 112 starts of IrCl3* on the clean face broke up, so it may split as it lands. Its state is only the lowest that stayed whole."]}, "run_times": ["a search for a fragment's layers with the learned potential PET-MAD (133 atoms): 2,887 s on 16 vCPUs (AMD EPYC).", "anneals by molecular dynamics, and relaxations with a learned potential, and not DFT (116 atoms): 111 s on one shared H100.", "relaxations with a learned potential, and not DFT, 2 runs (116 to 120 atoms): 1 to 2 s each on one shared H100.", "rev-vdW-DF2 relaxation of a slab in our DFT code, 8 runs (116 to 120 atoms): 100 to 332 s each on 16 vCPUs (AMD EPYC, Intel Xeon).", "rev-vdW-DF2 single point on a slab in our DFT code, with a search for lower electronic states, 7 runs (116 to 120 atoms): 48 to 1,072 s each on 16 vCPUs (AMD EPYC, Intel Xeon).", "a search for a fragment's poses with the learned potential PET-MAD (100 atoms): 922 s on 16 vCPUs (AMD EPYC).", "a search for a fragment's poses among spectators with the learned potential PET-MAD (120 atoms): 796 s on 16 vCPUs (AMD EPYC).", "a search for spectators' places around a held fragment with the learned potential PET-MAD (120 atoms): 293 s on 16 vCPUs (Intel Xeon).", "r²SCAN+rVV10 single point on a slab in our DFT code, with a search for lower electronic states, 4 runs (116 to 120 atoms): 222 to 1,186 s each on 16 vCPUs (AMD EPYC, Intel Xeon).", "optB88-vdW single point on a slab in our DFT code, with a search for lower electronic states, 4 runs (116 to 120 atoms): 43 to 593 s each on 16 vCPUs (AMD EPYC, Intel Xeon).", "RPBE single point on a slab in our DFT code, with a search for lower electronic states, 4 runs (116 to 120 atoms): 40 to 601 s each on 16 vCPUs (AMD EPYC, Intel Xeon).", "rev-vdW-DF2 force constants of an adsorbate by finite differences in our DFT code (120 atoms): 769 s on 16 vCPUs (Intel Xeon).", "rev-vdW-DF2 relaxation with a molecule's height held in our DFT code, with the learned potential PET-MAD choosing the steps, 2 runs (120 atoms): 611 to 1,002 s each on 16 vCPUs (Intel Xeon)."]}